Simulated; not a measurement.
{"title": "A matched pair for the selective deposition of Mn: Mn(EtCp)₂, with no inhibitor, on Cu(111) and on SiOCH", "precursor": "Mn(EtCp)₂ [bis(ethylcyclopentadienyl)manganese]", "co-reactant": "H₂ [hydrogen]", "series": ["Selective deposition: each precursor, with no inhibitor, on two surfaces. The first is bare Cu(111), and the second is methylated amorphous SiO₂ (a model of SiOCH), with 2.8 Si–CH₃ and 1.4 OH per nm²"], "method": "Plane-wave PAW DFT, on periodic slabs. Learned potentials quenched any glass and proposed the poses and paths, and r²SCAN+rVV10 refined the lowest, so it gives the structures, bond lengths and charges. The other functionals' energies are single points on those structures, with hybrids only where the slab has a gap. A lower pose or path may exist, and only a few sorts of first reaction were searched.", "known_errors": "Such calculations failed our test of whether they predict a measured selectivity. A kinetic rule, which we fixed beforehand, turned their energies into a call of growth on one surface, on the other, or with no selectivity. It was right for 22 of 50 published cases (44%), where always saying “no selectivity” is right for 25. Of the 25 selective cases it got 6 and had 3 backwards, and it called 9 of the other 25 selective. Where all the functionals agreed it was right for 19 of 38. On 24 further cases it got 11, as does that same guess. This tests the slabs, the energies and that rule together, and says nothing of any one energy's accuracy. The simpler comparisons of rates that are given here weren't tested themselves, and neither they nor the methods' agreement should be read as a forecast of whether or where a film grows. Each surface is one small, ideal patch, which is taken to stay as it is. A rate is that of the most reactive site that was found, however scarce, so a face with few such sites can seem as reactive as one with many. Steps, grain boundaries, dirt, later reactions, the precursor's decomposition in the gas and the growth of nuclei are left out, so a ratio of first steps' rates isn't a film's selectivity. This method's transition states missed our check against measurements: r²SCAN+rVV10 put 18 of 19, mostly of small molecules on silicon and metals, lower against the gas than experiments do, and was off by 0.38 eV on average (76% of their mean size, or 3.7 decades in a rate at 250 °C), and rev-vdW-DF2 by 0.30 eV (59%). A second check judged r²SCAN+rVV10's mean errors by pass marks that we fixed beforehand. Its measurements are mostly of small molecules, and its desorptions mostly of weakly bound ones, near 200 K. The 55 free-energy barriers to desorption from metals were 22% off, mostly too high, which passes, but is no better than guessing one value for all (rev-vdW-DF2 was 30% off, mostly too low, and misses). Without Au and Ag r²SCAN+rVV10's error is 32%, which would miss. The 31 on bare oxides and graphite were 18% off, which passes (rev-vdW-DF2 was 29% off, and misses). The 20 prefactors of desorption were 1.5 decades off, mostly too high, which only just passes, but is no better than guessing one value for all. The 16 free-energy barriers to a first reaction on metals were 26% off, mostly too low, which misses (rev-vdW-DF2 was 26% off, mostly too low, and misses). The 14 free-energy barriers to a layer's decomposition on metals were 51% off, mostly too high, which misses, and is no better than guessing one value for all (rev-vdW-DF2 was 50% off, and misses). The worst was four times too high, in a perfect layer that left its fragments no free site, and 3 more layers gave no value. The 10 chances that a precursor reacts at a collision were 4.2 decades off, too high in 8, which misses, and is no better than guessing one value for all (rev-vdW-DF2 was 4.0 decades off, too high in 8, and misses). About half of those references are our estimates from the dose that saturates a face, whereas the calculation is for its best site. The 12 chances that H₂ or CH₄ reacts at a collision with a metal were 1.6 decades off, too high in 12, which passes (rev-vdW-DF2 was 1.0 decades off, too high in 10, and passes). The 43 full layers' densities were 27% off, which misses. On metals the outcome was right for 42 of 43 molecules that react on heating, and 18 of 27 that leave whole, which misses. Another 5 of its slowest cases hadn't ended. No rate was checked for a precursor of Mo, Ru or Hf, on a native oxide, or for any precursor on a layer. The SiOCH slab may not be in its lowest form. ", "definitions": "Energies are electronic ones, in eV, with no zero-point term. A binding energy, a top and a reaction energy count from the surface and the molecule apart, and are negative where they lie lower. A reaction's top is its highest saddle, or what stands in for one, and its products may lie higher still. Its barrier is that top above the whole molecule's bound state, as it's given. No barrier was searched between that state and the gas or a path's start, so the desorption barrier is taken as the binding's size. A reaction's values are those of the site where its path was followed, and its product may lie lower at another. A table of the fastest reaction's rates takes each method's own fastest at each temperature. A star marks what is bound to the surface, and ·H a molecule or ligand that has taken up a hydrogen.", "rates": {"about": "Rates are by transition-state theory, from each named method's energies on r²SCAN+rVV10's structures, with a value for each temperature. The spread is the range of the methods' logarithms. rev-vdW-DF2 and optB88-vdW are close kin, so their agreement shows little. Gases are ideal, with their translation, rigid rotation, symmetry number and spin. Calculated vibrations are r²SCAN+rVV10's harmonic ones, of the whole molecule and of the surface's light atoms that it engages. A small imaginary one counts as real, and any under 50 cm⁻¹ is raised to that. Every site is taken to cover 0.2 nm², to match the calculated one, to ignore its neighbours and to trap each molecule that strikes it while it's empty. Desorption follows from that by detailed balance. “At once” marks a constant over kT/h, about 10¹³ s⁻¹, where this theory fails and no spread is given. A reaction's rate is how fast an unreacted site is converted for good, if that were its only reaction. A product can fall back until its by-product leaves, or until a further step uses it up, which is assumed to take a second. Only the time that a site spends unreacted is counted, so a rate can exceed that step's. An H atom that splits off an arriving molecule on a metal is assumed not to return. The rate includes the wait for a molecule, so it can't exceed the collisions, and methods that all reach that limit may still differ on the barrier. Tunnelling, other conformers and a weakly bound molecule's free gliding are left out, so the spread isn't the whole error. These are single steps on an ideal face, and not rates of growth.", "celsius": [150, 250, 350], "pressures_Pa": {"precursor": 10, "co-reactant": 100}}, "surfaces": {"Cu(111)": {"is": "bare Cu(111)", "work_function_eV": {"r²SCAN+rVV10": 4.93}}, "SiOCH": {"is": "methylated amorphous SiO₂ (a model of SiOCH), with 2.8 Si–CH₃ and 1.4 OH per nm²", "note": "This is one patch of 1.5 nm² of one glass, whose sites differ from each other and from other patches'. It has strained small rings, and hollows about 5 Å deep. Its methyls are all on top, where a real low-k film also has them inside, and often pores.", "slab's_band_edges_from_the_vacuum_eV": {"r²SCAN+rVV10": {"highest_filled": -7.73, "lowest_empty": -1.43}, "HSE06-D3(BJ)": {"highest_filled": -8.57, "lowest_empty": -1.24}}}}, "co_reactant_on_the_clean_surface": {"Cu(111)": {"cell": "0.88 nm², 64 atoms before the gas, 4×4 k-points and 510 eV", "whole_molecule": {"held_by": "no bond or hydrogen bond, going by distances", "shortest_distances_Å": {"its H to the face's Cu": 2.99}, "bader_charge_of_the_bound_molecule_e": -0.01, "binding_energy_eV": {"r²SCAN+rVV10": -0.04, "rev-vdW-DF2": -0.04, "optB88-vdW": -0.06, "spread": "0.02 eV"}, "vibrations": "calculated", "desorption": {"log10_prefactor_per_second_at_250_C": 11.4, "log10_rate_constant_per_second": {"r²SCAN+rVV10": [11.9, 11.8, 11.7], "rev-vdW-DF2": [12.0, 11.9, 11.8], "optB88-vdW": [11.8, 11.7, 11.6], "spread": [0.2, 0.2, 0.2]}}}, "fastest_reaction_by_r²SCAN+rVV10_at_250_C": {"equation": "H₂ → H* + H*", "doubts": ["Some of these results are doubtful; see the notes after them."], "sort": "scission of its H–H bond", "lengths_at_its_top_Å": {"H–H, parting": 0.91}, "bader_charge_of_the_gas's_atoms_at_its_end_e": -0.6, "barrier_eV": {"r²SCAN+rVV10": 0.37, "optB88-vdW": 0.68}, "top_eV": {"r²SCAN+rVV10": 0.33, "rev-vdW-DF2": 0.53, "optB88-vdW": 0.62, "spread": "0.29 eV (88%)"}, "reaction_energy_eV": {"r²SCAN+rVV10": -0.73, "rev-vdW-DF2": -0.38, "optB88-vdW": -0.28, "spread": "0.45 eV (62%)"}, "vibrations": "calculated", "log10_prefactor_per_second_at_250_C": 9.6, "notes_on_the_results": {"doubts": ["By r²SCAN+rVV10 at 250 °C its H could return within a second, so its rate holds only if that H is carried off.", "Its reaction energy is that of a lower form of the product, to which no way was calculated."]}}, "log10_rate_of_the_fastest_reaction_per_site_per_second": {"r²SCAN+rVV10": [0.7, 1.4, 1.8], "rev-vdW-DF2": [-1.7, -0.6, 0.2], "optB88-vdW": [-2.8, -1.5, -0.6], "spread": [3.5, 2.9, 2.4]}}}, "comparison": {"about": "These are calculated steps on ideal slabs, and no forecast of whether or where a film grows, even where the methods agree. A rule that we built on such steps called 22 of 50 published cases of selective deposition rightly (44%), where always saying “no selectivity” gets 25. What follows comes from the same states as the rates above. The precursor's uptake is how often an empty site gains it for at least a second. Where the bound molecule stays that long, every collision is assumed to count, less any that a calculated saddle before that state turns back. Otherwise it's the collisions times the chance of its likeliest reaction that leaves its central atom there. It has a range where a product can fall back or carry that atom off, or where the whole molecule, if it ignored its neighbours, would fill most sites but leaves within a second, as the further step that uses that state up takes a second or no time. Where r²SCAN+rVV10 has a by-product leave within that second, its calculated exit is the further step, and gives no range.", "log10_of_the_precursor's_uptake_on_Cu(111)_over_that_on_SiOCH": {"r²SCAN+rVV10": [0.0, 0.4], "rev-vdW-DF2": [0.0, "0.0 to 1.1", 1.9], "optB88-vdW": [0.0, 0.0, 0.1]}, "at_250_C": "By r²SCAN+rVV10, on Cu(111) the precursor is taken up by reacting (Mn(EtCp)₂ → Mn(EtCp)* + EtCp*), at about 10^4 s⁻¹. On SiOCH the precursor is taken up by reacting (O–H* + Mn(EtCp)₂ → O–Mn(EtCp)* + EtCpH), at about 10^4 s⁻¹. Its calculated uptake is within tenfold on the two by r²SCAN+rVV10 and optB88-vdW, but left undecided between the two by rev-vdW-DF2. It's over 1 s⁻¹ on both by all 3 methods."}, "run_times": {"about": "Measured hours of all the calculations that this pair draws on, most of which other records share. A card is a GPU.", "programs": ["dft", "dft", "PET-MAD-S 1.6.0", "dft-python", "simple-dftd3 1.7"], "r²SCAN+rVV10": {"core_hours": 1862.79}, "rev-vdW-DF2": {"core_hours": 37.57}, "optB88-vdW": {"core_hours": 31.3}, "HSE06-D3(BJ)": {"core_hours": 27.27}, "ωB97M-V": {"core_hours": 41.67, "card_hours": 0.01}, "searches, and other runs": {"core_hours": 138.43, "card_hours": 0.04}}}